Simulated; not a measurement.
{"title": "The resistivity that Ir's own point defects add", "method": "Plane-wave PAW DFT, at 570 eV with a Fermi–Dirac smearing of 0.1 eV. In a small cell of 64 sites, r²SCAN relaxed each defect from one or more shaken starts with no symmetry, and the lowest end was searched for lower electronic and magnetic states in each functional but LAK, which is run without spin, and only where r²SCAN finds no moment. A moment that gains under 0.01 eV is dropped. That form, and up to two within 0.2 eV of it, were then relaxed with their symmetry held in a large cell of 216 sites at the crystal's own lattice, which chose between them. The resistivity is that of a lone defect in the infinite metal, to all orders in the large cell's self-consistent potential (on 4×4×4 k-points), and is averaged over its equivalent sites and orientations. One at.% is one defect for each 100 of the crystal's atoms. PBEsol, RPBE and LAK take the same structure, scaled to their own volume of the crystal. It's the cold, dilute limit, with no phonons, clusters or Kondo effect, and with no spin–orbit coupling unless that is named.", "our tests": "In our r²SCAN tests on about ten symmetric defects in six good metals, a denser mesh or a smearing of 0.04 eV changed the resistivity by at most 2%, and a cell of half the size by at most 4% (or 5% for one very weak scatterer). On 28 impurities' places, about twice as many fresh starts of the same kinds found nothing lower by more than about 0.01 eV, but other kinds of start often did. The functionals' spread is no bound on the error.", "lab check": "This method passed its lab check on elemental metals. The main method differed from the measured residual resistivities of 67 solutes and vacancies, in 12 elemental metals, by 30% on average, where our limit for passing is 35%. The 6 vacancies were off by a factor of 1.6 on average (5 too high), and the 12 solutes in cobalt by a factor of 1.6 on average (11 too low). The worst was a magnetic solute, too low by a factor of 4.9 in r²SCAN, but within a quarter in three other functionals. The main method differed from 6 less certain values, among them Ru's only two, by a factor of 2.3 on average. We found no measurement for Rh, Ir or a compound.", "host": {"formula": "Ir", "structure": "fcc", "space group": "Fm-3m (225)", "a, b and c in r²SCAN, Å": [3.846, 3.846, 3.846]}, "defects": [{"defect": "a vacancy on the Ir site", "the added resistivity in the dilute limit, in µΩ·cm per at.%, as a mean over directions": {"r²SCAN": 4.42, "PBEsol": 4.36, "RPBE": 4.4, "LAK": 4.6}, "the methods' range, as % of their mean": 5, "that resistivity from the small cell, in r²SCAN": {"relaxed": 4.18, "with the host's atoms left on their sites": 4.14, "relaxed, with spin–orbit coupling": 4.77}, "the relaxed defect, in r²SCAN": {"nearest atoms' distances from the empty site, Å (and those of their sites in the perfect crystal)": ["12 Ir at 2.68 (2.72)"], "largest move of a host atom, Å": 0.04, "swelling of the crystal at a fixed number of sites, Å³, from the stress": -5.6}, "search": {"starts": 1}}], "series": ["The resistivity of vacancies in conductors for wiring"], "structures, in r²SCAN": {"crystal": {"primitive vectors, Å": [[0.0, 1.9228, 1.9228], [1.9228, 0.0, 1.9228], [1.9228, 1.9228, 0.0]], "atoms, Å": ["Ir 0 0 0"], "supercell, in primitive vectors": [[6, 0, 0], [0, 6, 0], [0, 0, 6]]}, "a vacancy on the Ir site": {"place in the crystal, Å": [0.0, 0.0, 0.0], "nearest atoms, from there": ["Ir 1.894 1.894 0", "Ir -1.894 -1.894 0", "Ir 1.894 0 1.894", "Ir 0 -1.894 1.894", "Ir -1.894 0 -1.894", "Ir 0 1.894 -1.894", "Ir 0 1.894 1.894", "Ir -1.894 0 1.894", "Ir -1.894 1.894 0", "Ir 0 -1.894 -1.894", "Ir 1.894 0 -1.894", "Ir 1.894 -1.894 0", "Ir 0 0 3.817", "Ir 0 3.817 0", "Ir -3.817 0 0", "Ir 3.817 0 0", "Ir 0 -3.817 0", "Ir 0 0 -3.817"]}}, "run_times": ["r²SCAN relaxation of the perfect crystal (1 atoms): 4 s on 8 vCPUs (AMD EPYC).", "r²SCAN relaxations from several starts, without symmetry, in the DFT code (63 atoms): 658 s on 16 vCPUs (AMD EPYC).", "r²SCAN search for lower electronic states in the DFT code (63 atoms): 478 s on 16 vCPUs (AMD EPYC).", "PBEsol stresses of the perfect crystal, for its volume, in the DFT code (1 atoms): 7 s on 8 vCPUs (AMD EPYC).", "PBEsol search for lower electronic states in the DFT code (63 atoms): 108 s on 16 vCPUs (AMD EPYC).", "RPBE stresses of the perfect crystal, for its volume, in the DFT code (1 atoms): 7 s on 8 vCPUs (AMD EPYC).", "RPBE search for lower electronic states in the DFT code (63 atoms): 152 s on 16 vCPUs (AMD EPYC).", "r²SCAN relaxation (215 atoms): 107 s on 16 vCPUs (AMD EPYC).", "r²SCAN residual resistivity in the DFT code, 3 runs (63 to 215 atoms): 39 to 338 s each on 16 vCPUs (AMD EPYC).", "PBEsol residual resistivity in the DFT code (215 atoms): 290 s on 16 vCPUs (AMD EPYC).", "RPBE residual resistivity in the DFT code (215 atoms): 278 s on 16 vCPUs (AMD EPYC).", "LAK stresses of the perfect crystal, for its volume, in the DFT code (1 atoms): 8 s on 8 vCPUs (AMD EPYC).", "LAK residual resistivity in the DFT code (215 atoms): 335 s on 16 vCPUs (AMD EPYC).", "r²SCAN+SOC residual resistivity in the DFT code (63 atoms): 252 s on 16 vCPUs (AMD EPYC).", "r²SCAN single point on the perfect supercell in the DFT code, 2 runs (64 to 216 atoms): 8 to 52 s each on 16 vCPUs (AMD EPYC).", "PBEsol single point on the perfect supercell in the DFT code (216 atoms): 41 s on 16 vCPUs (AMD EPYC).", "RPBE single point on the perfect supercell in the DFT code (216 atoms): 55 s on 16 vCPUs (AMD EPYC).", "r²SCAN stresses of the perfect crystal, for its volume, in the DFT code (1 atoms): 6 s on 8 vCPUs (AMD EPYC)."]}